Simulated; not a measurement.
{"material": "amorphous SiO₂/largely crystalline HfO₂ with an oxide layer of 75% Nb and 25% Li", "family": "dipole layers between amorphous silica and largely crystalline hafnia", "design": {"dopant": "Li", "codopant": "Nb", "share": 75}, "added_cations_1e14_per_cm2": {"Li": 1.81, "Nb": 5.44}, "method": "Learned potentials made this structure. NEP89 quenched the two films, and PET-MAD relaxed them, and then, with every mass set to 25 u, melted the middle of the stack at 5000 K, held it at 3200 K for 4.5 ps, cooled it to 1400 K in 9 ps and then to 100 K, and relaxed it. r²SCAN at 500 eV (PAW, Γ point, dipole correction) then relaxed it for up to 12 steps, towards 0.12 eV/Å. Atoms tagged 0 stayed where the potentials put them, and those tagged 2 moved as one body. The undoped stacks' and crystalline oxides' values were calculated beforehand in the DFT code, with the same PAW files. A threshold shift is the vacuum step of a blank, which is the same stack with a layer of HfO₂, less this stack's.", "check_against_measurements": "This method missed its check: for six elements, differences between mean shifts were 0.32 V off, where 0.25 was allowed and predicting no change gives 0.44. That supports a large change's direction, and not its size. The other quantities are unchecked. No measured shift was compared for Li. No measured shift was compared for Nb.", "limits": "There is no silicon channel, gate metal or fixed charge, and the layer was put at the interface by hand. The potentials have no explicit long-range electrostatics. PET-MAD's energies favour large dipoles more than r²SCAN's do, so it probably exaggerates differences between layers. The slab's free faces can set its gap. The melt's height is fixed by an assumed volume for each oxide, which the added thickness mostly repeats.", "note": "This is one small glass. Its step scatters from glass to glass by 0.6 to 1.2 V, depending on the layer, so only the mean of many is a prediction. A state's shares are as the DFT code divides it among the atoms, and another division would give other shares.", "zero_of_the_shifts": "The blank only adds HfO₂ to HfO₂, which should shift nothing, yet its vacuum step lies 0.26 ± 0.05 V from that of the stack with no layer, for an unknown cause. So the zero of these shifts is unsure by about that much, and those from the blank were mostly more negative than the measured ones.", "threshold_shift_of_all_cells_V": {"mean": -0.38, "standard_error": 0.066, "cells": 128, "mean_from_the_stack_with_no_layer": -0.116}, "r2SCAN": {"vacuum_step_hafnia_less_silica_eV": 0.034, "slab_gap_eV": 3.331, "highest_filled_state_shares": {"O": 0.95, "Si": 0.0, "Hf": 0.05, "Nb": 0.0, "Li": 0.0}, "lowest_empty_state_shares": {"O": 0.34, "Si": 0.01, "Hf": 0.04, "Nb": 0.62, "Li": 0.0}, "threshold_shift_V": -1.324, "largest_force_left_eV_per_angstrom": 0.072, "dopants": {"Li": {"effective_coordination_number": 3.92, "oxygen_bond_angstrom": 2.021, "share_of_its_oxygens_on_Si": 0.5, "share_of_its_oxygens_on_Hf": 0.38}, "Nb": {"effective_coordination_number": 5.07, "oxygen_bond_angstrom": 1.949, "share_of_its_oxygens_on_Si": 0.17, "share_of_its_oxygens_on_Hf": 0.48}}, "Si_O_Si_bridges": 44, "oxygens_on_one_Si": 8, "O_O_bonds": 0}, "structure_from_the_learned_potentials": {"cell_angstrom": [10.5, 10.5, 29.0], "elements": "O O O Si O Si Si Si Si O O O Si O O Si O O Si O Si O O Si O Si O Si O Si O O O O O Si O O Si O Si O O O O O O Si O O O O O O O Si O Si Si Si Si O Si O O O O O Si O O O O Hf O Hf Hf O O O O O O O O O Hf Hf O O O Hf O Hf O O O O Hf O Hf O O O Hf O Hf Hf O O O O Hf Hf Hf O Hf Hf O Hf O O O Hf Hf Hf O O O Hf O Hf O O O O O O O O Hf O O O O O O Nb O O Nb O O O Nb O Nb O Li O Nb O O O O O Nb Li", "tags": "101001111001011111000011000010001111110101010010000100011110101101010100221221221222211121211122222122112111212212211112111122121221112121111222111111111111111111111111", "positions_angstrom": [[2.902, 5.306, 10.062], [8.64, 5.703, 7.419], [2.194, 9.762, 8.994], [5.654, 4.928, 6.609], [6.681, 10.021, 8.718], [5.327, 0.319, 8.435], [0.516, 4.109, 11.682], [2.906, 5.666, 11.676], [1.668, 4.806, 9.141], [6.353, 4.644, 8.055], [8.553, 8.902, 7.3], [1.126, 2.676, 12.016], [1.719, 0.686, 8.4], [3.759, 4.678, 12.595], [8.159, 6.223, 11.75], [8.899, 10.368, 11.286], [4.437, 9.708, 7.613], [10.388, 0.365, 11.705], [2.967, 1.622, 5.831], [2.766, 3.223, 5.52], [8.082, 9.222, 8.798], [2.188, 3.916, 7.888], [7.981, 7.769, 9.603], [1.176, 1.257, 11.271], [8.873, 7.211, 5.272], [7.969, 4.474, 8.266], [9.904, 9.843, 5.26], [2.728, 4.519, 6.473], [9.505, 4.16, 12.164], [0.227, 0.651, 5.801], [0.451, 7.987, 6.641], [4.494, 1.259, 5.337], [6.204, 0.566, 14.3], [9.085, 10.127, 9.663], [8.35, 4.635, 9.798], [3.429, 8.826, 8.529], [1.234, 1.548, 9.659], [6.078, 7.6, 11.511], [8.563, 2.838, 5.878], [2.587, 0.601, 11.651], [8.208, 5.837, 5.848], [4.545, 0.714, 9.794], [2.876, 1.287, 7.425], [4.56, 2.994, 14.887], [8.455, 3.114, 7.492], [5.592, 3.574, 5.744], [5.02, 1.709, 12.146], [9.53, 8.482, 6.087], [0.432, 0.506, 7.416], [6.58, 5.996, 5.801], [1.726, 0.815, 5.138], [1.345, 5.437, 12.135], [4.114, 5.325, 6.735], [0.811, 6.047, 8.427], [7.326, 1.817, 5.462], [7.655, 7.656, 11.252], [4.594, 9.614, 11.955], [7.895, 8.367, 18.952], [4.582, 8.152, 11.312], [1.43, 6.865, 7.175], [4.18, 0.575, 11.398], [1.761, 5.754, 6.024], [8.13, 4.62, 11.466], [0.515, 4.17, 10.036], [8.563, 4.352, 5.192], [3.435, 7.177, 11.899], [5.712, 1.647, 7.576], [4.308, 8.235, 9.725], [5.797, 2.002, 6.005], [8.506, 8.876, 11.891], [2.737, 7.598, 7.806], [9.898, 2.016, 5.497], [8.254, 3.089, 22.048], [9.727, 10.088, 23.433], [9.428, 8.371, 19.469], [9.729, 3.088, 23.433], [1.89, 8.338, 22.33], [6.916, 8.316, 20.296], [0.523, 4.836, 23.8], [3.003, 6.588, 22.045], [10.429, 1.588, 15.589], [5.724, 6.59, 21.851], [8.582, 1.339, 23.861], [3.331, 4.838, 23.859], [8.252, 6.591, 22.049], [5.063, 1.402, 16.862], [5.249, 3.071, 19.808], [2.949, 8.303, 18.651], [0.522, 8.339, 23.803], [8.688, 1.829, 13.492], [5.723, 10.088, 21.852], [5.592, 10.054, 19.741], [4.358, 4.984, 19.852], [0.272, 6.486, 19.628], [0.476, 3.087, 21.845], [5.771, 1.338, 23.808], [3.005, 3.088, 22.044], [8.582, 8.34, 23.862], [4.477, 3.087, 23.435], [2.186, 1.719, 16.603], [7.14, 1.339, 22.337], [3.33, 1.339, 23.858], [1.661, 4.84, 20.152], [3.689, 9.837, 15.177], [7.142, 4.839, 22.335], [7.726, 1.766, 16.527], [2.939, 4.888, 18.229], [0.312, 10.226, 19.616], [0.474, 10.087, 21.846], [4.363, 8.315, 20.103], [0.474, 6.589, 21.846], [8.583, 4.841, 23.86], [5.54, 6.581, 19.782], [7.138, 8.34, 22.338], [1.892, 4.837, 22.33], [4.385, 9.795, 17.993], [8.245, 4.889, 18.462], [3.158, 1.067, 18.205], [6.899, 4.98, 20.115], [4.474, 10.088, 23.436], [1.53, 8.373, 20.181], [1.17, 3.759, 17.934], [7.122, 7.039, 18.287], [5.766, 6.427, 16.439], [1.891, 1.339, 22.329], [9.728, 6.589, 23.432], [1.808, 9.913, 18.127], [5.772, 4.838, 23.805], [1.652, 1.349, 19.892], [4.475, 6.587, 23.435], [5.726, 3.087, 21.851], [8.248, 1.329, 18.57], [3.566, 2.996, 18.665], [7.204, 4.951, 16.62], [3.33, 8.338, 23.857], [4.835, 4.48, 17.013], [0.522, 1.339, 23.8], [4.408, 1.136, 19.92], [9.768, 0.149, 17.964], [6.892, 1.229, 20.184], [0.239, 3.172, 19.713], [3.002, 10.089, 22.045], [8.251, 10.089, 22.048], [5.77, 8.338, 23.81], [6.952, 3.194, 14.629], [9.209, 3.115, 18.276], [4.68, 6.024, 14.849], [8.874, 2.54, 15.185], [9.611, 1.388, 20.126], [7.27, 9.789, 18.395], [1.159, 3.218, 15.996], [6.024, 8.398, 15.961], [9.918, 4.06, 15.514], [9.625, 6.179, 18.042], [5.264, 10.14, 15.769], [4.4, 6.817, 17.948], [3.596, 4.463, 14.527], [6.589, 3.009, 18.344], [9.479, 6.423, 9.13], [6.972, 3.653, 11.941], [5.975, 3.081, 16.373], [1.901, 3.477, 14.294], [2.493, 4.836, 16.166], [7.6, 0.792, 11.566], [1.828, 6.67, 18.276], [9.604, 4.82, 20.141], [6.758, 1.896, 12.982], [0.659, 0.255, 16.655]]}, "structure_after_r2SCAN": {"cell_angstrom": [10.5, 10.5, 29.0], "elements": "O O O Si O Si Si Si Si O O O Si O O Si O O Si O Si O O Si O Si O Si O Si O O O O O Si O O Si O Si O O O O O O Si O O O O O O O Si O Si Si Si Si O Si O O O O O Si O O O O Hf O Hf Hf O O O O O O O O O Hf Hf O O O Hf O Hf O O O O Hf O Hf O O O Hf O Hf Hf O O O O Hf Hf Hf O Hf Hf O Hf O O O Hf Hf Hf O O O Hf O Hf O O O O O O O O Hf O O O O O O Nb O O Nb O O O Nb O Nb O Li O Nb O O O O O Nb Li", "tags": "101001111001011111000011000010001111110101010010000100011110101101010100221221221222211121211122222122112111212212211112111122121221112121111222111111111111111111111111", "positions_angstrom": [[2.964, 5.344, 10.059], [8.64, 5.703, 7.419], [2.188, 9.759, 8.993], [5.654, 4.928, 6.609], [6.681, 10.021, 8.718], [5.334, 0.325, 8.446], [0.647, 4.079, 11.735], [3.088, 5.646, 11.69], [1.721, 4.834, 9.153], [6.353, 4.644, 8.055], [8.553, 8.902, 7.3], [1.09, 2.595, 12.103], [1.719, 0.686, 8.4], [4.192, 4.801, 12.472], [8.274, 6.295, 11.726], [9.024, 10.398, 11.23], [4.432, 9.715, 7.63], [10.593, 0.192, 11.583], [2.967, 1.622, 5.831], [2.766, 3.223, 5.52], [8.082, 9.222, 8.798], [2.188, 3.916, 7.888], [7.965, 7.78, 9.597], [1.307, 1.223, 11.284], [8.873, 7.211, 5.272], [7.969, 4.474, 8.266], [9.904, 9.843, 5.26], [2.728, 4.519, 6.473], [9.642, 4.273, 12.19], [0.227, 0.651, 5.801], [0.451, 7.987, 6.641], [4.494, 1.259, 5.337], [6.758, 0.512, 14.203], [9.154, 10.088, 9.608], [8.418, 4.664, 9.785], [3.432, 8.824, 8.544], [1.336, 1.573, 9.678], [6.106, 7.57, 11.502], [8.563, 2.838, 5.878], [2.767, 0.727, 11.699], [8.208, 5.837, 5.848], [4.591, 0.735, 9.808], [2.876, 1.287, 7.425], [5.631, 2.962, 14.407], [8.455, 3.114, 7.492], [5.592, 3.574, 5.744], [5.329, 1.646, 12.153], [9.53, 8.482, 6.087], [0.432, 0.506, 7.416], [6.58, 5.996, 5.801], [1.726, 0.815, 5.138], [1.607, 5.269, 12.262], [4.114, 5.325, 6.735], [0.811, 6.047, 8.427], [7.326, 1.817, 5.462], [7.678, 7.702, 11.252], [4.677, 9.616, 11.956], [8.909, 8.334, 18.745], [4.618, 8.158, 11.324], [1.43, 6.865, 7.175], [4.36, 0.615, 11.437], [1.761, 5.754, 6.024], [8.264, 4.691, 11.473], [0.628, 4.171, 10.098], [8.563, 4.352, 5.192], [3.453, 7.208, 11.919], [5.712, 1.647, 7.576], [4.312, 8.238, 9.738], [5.797, 2.002, 6.005], [8.497, 8.954, 11.867], [2.737, 7.598, 7.806], [9.898, 2.016, 5.497], [9.283, 3.057, 21.842], [10.756, 10.056, 23.227], [10.441, 8.347, 19.276], [10.758, 3.056, 23.227], [2.919, 8.306, 22.124], [7.945, 8.293, 20.094], [1.552, 4.804, 23.594], [4.032, 6.556, 21.839], [11.399, 1.324, 15.174], [6.753, 6.558, 21.645], [9.611, 1.307, 23.655], [4.36, 4.806, 23.653], [9.281, 6.559, 21.843], [5.893, 1.403, 16.614], [6.228, 3.049, 19.618], [3.965, 8.248, 18.45], [1.552, 8.306, 23.597], [9.104, 1.495, 13.303], [6.752, 10.056, 21.646], [6.62, 10.035, 19.561], [5.362, 4.961, 19.57], [1.286, 6.453, 19.424], [1.506, 3.055, 21.639], [6.8, 1.305, 23.602], [4.034, 3.056, 21.838], [9.612, 8.308, 23.656], [5.506, 3.055, 23.229], [3.014, 1.617, 16.486], [8.169, 1.307, 22.131], [4.359, 1.307, 23.652], [2.666, 4.796, 19.919], [4.437, 9.557, 15.244], [8.171, 4.807, 22.129], [8.67, 1.559, 16.333], [3.876, 4.823, 17.972], [1.335, 10.179, 19.42], [1.503, 10.055, 21.64], [5.395, 8.272, 19.877], [1.504, 6.556, 21.64], [9.612, 4.808, 23.654], [6.565, 6.539, 19.566], [8.167, 8.307, 22.132], [2.921, 4.804, 22.124], [5.416, 9.774, 17.804], [9.248, 4.873, 18.238], [4.115, 1.053, 18.038], [7.901, 4.93, 19.899], [5.503, 10.055, 23.23], [2.553, 8.319, 19.98], [2.123, 3.719, 17.695], [8.135, 7.015, 18.088], [6.693, 6.382, 16.166], [2.92, 1.306, 22.123], [10.757, 6.556, 23.226], [2.831, 9.851, 17.962], [6.801, 4.805, 23.599], [2.67, 1.319, 19.7], [5.504, 6.554, 23.229], [6.755, 3.055, 21.645], [9.278, 1.272, 18.372], [4.542, 2.971, 18.472], [8.08, 4.935, 16.486], [4.359, 8.306, 23.651], [5.643, 4.38, 16.576], [1.551, 1.307, 23.594], [5.42, 1.104, 19.717], [10.805, 0.111, 17.76], [7.915, 1.199, 19.972], [1.226, 3.14, 19.504], [4.031, 10.056, 21.839], [9.28, 10.057, 21.842], [6.799, 8.306, 23.604], [7.927, 3.186, 14.554], [10.168, 3.075, 18.07], [5.644, 5.98, 14.534], [9.768, 2.141, 14.898], [10.631, 1.343, 19.926], [8.28, 9.754, 18.192], [2.037, 3.087, 15.735], [6.98, 8.342, 15.746], [10.762, 3.752, 15.216], [10.637, 6.159, 17.831], [6.032, 9.988, 15.714], [5.412, 6.758, 17.7], [4.522, 4.427, 14.356], [7.506, 2.969, 18.102], [9.458, 6.435, 9.16], [7.138, 3.717, 11.982], [6.913, 3.01, 16.175], [2.918, 3.182, 14.129], [3.321, 4.794, 15.864], [7.8, 0.938, 11.388], [2.84, 6.631, 18.068], [10.605, 4.795, 19.924], [7.093, 1.93, 12.981], [1.703, 0.099, 16.399]]}, "run_times": ["melt and quench of 2 cells with the learned potential PET-MAD, 64 runs (168 atoms): 2,368 to 6,025 s each on 4 vCPUs (AMD EPYC, Intel Xeon).", "r²SCAN relaxation, 128 runs (168 atoms): 86 to 1,017 s each on 16 vCPUs (AMD EPYC, Intel Xeon).", "HSE06 single point, 4 runs (168 atoms): 381 to 480 s each on 16 vCPUs (AMD EPYC)."]}